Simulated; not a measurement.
{"material": "a (001) superlattice of perovskite SrTiO₃ and CaTiO₃, with 1 and 3 planes of cations in turn, stress-free", "wanted": "its permittivity, soft modes and gap, as a capacitor's dielectric", "series": ["a (001) superlattice of perovskite SrTiO₃ and another oxide, with 1 and 3 planes of cations in turn, stress-free: that oxide changes", "a (001) superlattice of perovskite SrTiO₃ and CaTiO₃, stress-free: the number of planes of each changes", "a (hkl) superlattice of perovskite SrTiO₃ and CaTiO₃, with 1 and 3 planes of cations in turn, stress-free: the layers' plane changes"], "method": "Plane-wave PAW DFT in VASP 6.6.1 (a patched build, r10), at 0 K and without spin, in a neutral periodic cell, Sr₄Ca₁₂Ti₁₆O₄₈. It has a cutoff of 600 eV, mostly the GW potentials, a correction for Pulay stress, and 4 k-points, moved a quarter of a step off Γ. The learned potential PET-MAD searched for distortions from 34 shaken starts, and PBEsol relaxed its lowest 3 minima and went on from the lowest. Each functional relaxed the atoms and the lattice itself, and went on downhill wherever a vibration at Γ was unstable, alone or with a strain, whose stiffness was taken from the learned potential. So only distortions with this cell's period were tried. Force constants are by central differences: along all 237 directions in PBEsol, and along the soft and polar ones (29 in r²SCAN+rVV10 and 33 in the LDA) in the others, with PBEsol's between the rest. Optical permittivities and Born charges are by perturbation theory, which VASP doesn't have for meta-GGAs. So each permittivity that is labelled r²SCAN+rVV10 has that functional's structure and forces, but PBEsol's optical part and Born charges on that structure. For fields of 1 MV/cm, the atoms are relaxed at fixed strain under the field's forces on their zero-field Born charges, with the symmetry that the field leaves. Gaps are on a finer mesh through Γ. A hybrid's is for the r²SCAN+rVV10 structure, as PBEsol's gap there plus the hybrid's change from it on a coarse mesh. The dielectric-dependent hybrid is PBE0 with its share of exact exchange set to 1 over PBEsol's mean optical permittivity there.", "definitions": "Permittivities are relative and at fixed strain, for one domain with classical ions at 0 K, and have no part from moving walls, hopping defects or carriers. a, b and c are the conventional axes of the ideal perovskite structure, as this cell deforms them. Where it shears them, values along a, b and c are along the three perpendicular directions that lie nearest to them. A mean is a third of the trace. A numerical range is for every force constant being 0.1 eV/Å² stiffer or softer, and a permittivity is given as over a value where a direction that carries a dipole is too flat to resolve. The permittivity between two fields is the change in electric displacement over the change in field, each applied to the relaxed cell. An axis's soft mode is the lowest transverse vibration that gives at least a tenth of the ions' permittivity along it, or else the one that gives most. Where several give about a tenth, a slight change in the forces can change which that is. A negative frequency is an imaginary one. A polar distortion is one that allows a polarisation which the ions on their ideal sites wouldn't, and may be only a dopant's off-centring. Shifts are from the nearest ideal sites, less the anions' mean shift. Their polarisation has no part from the electrons, and includes that of the atoms that move around a dopant or vacancy, which isn't ferroelectricity. Space groups hold within 0.012 Å, and coordinations are Hoppe's effective ones. A cell's framework is the bonds of the cations on Ti's sites, up to 1.3 times each one's mean length. The cell counts as its phase while it keeps most of the ideal framework's bonds, gains few others, and keeps roughly its shape, so it may be tilted, distorted, or rebuilt around a dopant.", "known_errors": ["Against measurements, where the first method is judged by marks that were set beforehand. In these checks alone, a cell with any polar distortion counts as having a 1/ε of 0, since none of the measured crystals is ferroelectric.", "1/ε of titanates and KTaO₃ at room temperature, in r²SCAN+rVV10, PBEsol and the LDA: 5 values are off by a mean 46%, 61% and 32%, or with signs −43%, −61% and −12% (mark 20%). That misses. Scored again afterwards, with each polar cell's own permittivity: 5 values are off by a mean 36%, 42% and 32%, or with signs −33%, −41% and −12%.", "1/ε of rutile, titanates and BaZrO₃ under 50 K, in r²SCAN+rVV10, PBEsol and the LDA: 6 values are off by a mean 32%, 49% and 31%, or with signs −27%, −49% and −2.7% (mark 20%). That misses.", "1/ε between undoped oxides or their axes, in r²SCAN+rVV10, PBEsol and the LDA: 20 changes are off by 23%, 24% and 26% of their mean size (mark 50%); the sign is right in 20, 20 and 20 of 20 (mark 80%). That passes. Scored again afterwards, with each polar cell's own permittivity: 20 changes are off by 24%, 26% and 26% of their mean size; the sign is right in 20, 19 and 20 of 20.", "Whether a crystal, alloy or strained film is ferroelectric when cold, in r²SCAN+rVV10, PBEsol and the LDA: it's right in 17, 15 and 17 of 19 (mark 80%). That passes.", "SrTiO₃'s permittivity between ±1 MV/cm at room temperature, from a fit that is probably extrapolated, and which of two directions in rutile a field lowers more, in r²SCAN+rVV10, PBEsol and the LDA: 1 value is off by 39%, 54% and 17%, or with signs 39%, 54% and 17% (mark 30%); the sign is right in 1, 1 and 1 of 1 (mark 100%). That misses.", "Undoped oxides' soft modes at room temperature, in r²SCAN+rVV10, PBEsol and the LDA: 11 values are off by a mean 17%, 27% and 15%, or with signs −14%, −27% and −9% (mark 15%). That misses.", "Undoped oxides' lattice constants at room temperature, in r²SCAN+rVV10, PBEsol and the LDA: 12 values are off by a mean 0.2%, 0.3% and 1.2%, or with signs −0.2%, −0.3% and −1.2% (mark 0.5%). That passes.", "Undoped oxides' optical permittivity, which for the first method is PBEsol's on its structure, in r²SCAN+rVV10, PBEsol and the LDA: 7 values are off by a mean 15%, 16% and 15%, or with signs 15%, 16% and 15% (mark 10%). That misses.", "Undoped oxides' gaps, mostly optical ones, in HSE06, the dielectric-dependent hybrid, r²SCAN+rVV10, PBEsol and the LDA: 18 values are off by a mean 8%, 6%, 29%, 42% and 40%, or with signs −2.6%, 3.0%, −29%, −42% and −40% (mark 10%); 11 changes are off by 38%, 20%, 38%, 48% and 43% of their mean size (mark 50%); the sign is right in 10, 11, 10, 9 and 10 of 11 (mark 80%). That passes.", "No superlattice has a check against measurements.", "Undoped SrTiO₃ is slightly ferroelectric here in r²SCAN+rVV10 and PBEsol, but not in the LDA, so a change that undoes this can raise its permittivity. The real crystal isn't polar even when cold, because of its ions' quantum motion, which is left out here.", "A ferroelectric cell's permittivity is that of one frozen domain. So a dopant or strain that makes it more polar can lower it here, and yet raise it at room temperature, by bringing the Curie point nearer. No such permittivity has a check against measurements.", "A finer k-mesh moved a soft mode's force constant by up to 0.1 eV/Å² in rutile, anatase and SrTiO₃, which is about 3% of a permittivity of 100, and 30% of one of 1,000. Equivalent axes can differ by as much. Four cases were repeated whole on finer meshes, which moved their gaps by under 1%.", "In the first 63 repeats in Quantum ESPRESSO, with other potentials, PBEsol's 1/ε differed by a median 3%. Soft crystals differed more: KTaO₃'s permittivity was about 330 here and 2,500 there, and BaO's 109 and 75.", "The learned potential slightly favours polar forms. Of the first 135 cells that were searched again from another seed, two ended lower, by 1 and 4 meV per formula unit. "], "doubts": ["Some of these results are doubtful; see the notes after them."], "static_permittivity_normal_to_the_layers": {"r²SCAN+rVV10": 337, "PBEsol": 510, "LDA": 199}, "static_permittivity_along_a_b_c": {"r²SCAN+rVV10": [194, 194, 337], "PBEsol": [213, 213, 510], "LDA": [275, 275, 199]}, "mean_static_permittivity": {"r²SCAN+rVV10": 242, "PBEsol": 313, "LDA": 250}, "principal_static_permittivities": {"r²SCAN+rVV10": [158, 230, 337], "PBEsol": [159, 267, 510], "LDA": [199, 211, 340]}, "optical_permittivity_along_a_b_c": {"PBEsol on the r²SCAN+rVV10 structure": [6.21, 6.21, 6.24], "PBEsol": [6.19, 6.19, 6.23], "LDA": [6.31, 6.31, 6.29]}, "normal to the layers": {"static_permittivity's_numerical_range": {"r²SCAN+rVV10": [297, 389], "PBEsol": [424, 650], "LDA": [185, 216]}, "permittivity_between_fields_of_±1_MV_per_cm": {"r²SCAN+rVV10": 181, "PBEsol": 198, "LDA": 148}, "polarisation_gained_in_each_field_uC_per_cm2": {"r²SCAN+rVV10": [15.96, 15.96], "PBEsol": [17.47, 17.47], "LDA": [13.05, 13.05]}, "energy_stored_in_each_field_J_per_cm3": {"r²SCAN+rVV10": [6.15, 6.15], "PBEsol": [6.12, 6.12], "LDA": [5.67, 5.67]}}, "soft_mode_along_a_b_c_per_cm": {"r²SCAN+rVV10": [74, 74, 83], "PBEsol": [68, 68, 67], "LDA": [60, 60, 105]}, "its_share_of_the_ions'_permittivity": {"r²SCAN+rVV10": [0.22, 0.22, 0.94], "PBEsol": [0.26, 0.26, 0.96], "LDA": [0.42, 0.42, 0.67]}, "the_cell's_lowest_and_highest_optical_vibration_per_cm": {"PBEsol": [67, 810]}, "gap_eV": {"r²SCAN+rVV10": 2.79, "PBEsol": 2.42, "LDA": 2.38, "HSE06": 3.94, "dielectric-dependent hybrid": 3.85}, "dielectric-dependent_hybrid's_share_of_exact_exchange": 0.161, "space_group": {"r²SCAN+rVV10": "Pmc2_1, barely polar", "PBEsol": "Pmc2_1, barely polar", "LDA": "Pmc2_1, with a polar distortion"}, "a_b_c_A": {"r²SCAN+rVV10": [3.839, 3.839, 3.826], "PBEsol": [3.834, 3.834, 3.819], "LDA": [3.795, 3.795, 3.783]}, "angles_deg": {"r²SCAN+rVV10": [90.0, 90.0, 90.5], "PBEsol": [90.0, 90.0, 90.7], "LDA": [90.0, 90.0, 90.7]}, "volume_per_formula_unit_A3": {"r²SCAN+rVV10": 56.37, "PBEsol": 56.14, "LDA": 54.49}, "mean_polar_shift_of_Ti_along_a_b_c_A": {"r²SCAN+rVV10": [0.004, -0.004, 0.0], "PBEsol": [0.005, -0.005, 0.0], "LDA": [-0.008, 0.008, 0.0]}, "polarisation_of_the_ions'_shifts_by_formal_charges_uC_per_cm2": {"r²SCAN+rVV10": 0.2, "PBEsol": 0.1, "LDA": 2.9}, "mean_angle_at_the_anions_that_join_octahedra_deg": {"r²SCAN+rVV10": 157.6, "PBEsol": 157.0, "LDA": 156.3}, "what_explains_them_in_r²SCAN+rVV10": {"by_element": {"Sr": {"mean_bond_A": 2.648, "shortest_bond_A": 2.477, "coordination": 9.7, "largest_shift_A": 0.08, "mean_PBEsol_born_charge_along_a_b_c_e": [2.53, 2.53, 2.52]}, "Ca": {"mean_bond_A": 2.492, "shortest_bond_A": 2.354, "coordination": 8.0, "largest_shift_A": 0.26, "mean_PBEsol_born_charge_along_a_b_c_e": [2.47, 2.47, 2.42]}, "Ti": {"mean_bond_A": 1.95, "shortest_bond_A": 1.894, "coordination": 5.9, "largest_shift_A": 0.08, "mean_PBEsol_born_charge_along_a_b_c_e": [6.87, 6.87, 6.99]}, "O": {"largest_shift_A": 0.45, "mean_PBEsol_born_charge_along_a_b_c_e": [-3.12, -3.12, -3.15]}}, "framework's_bonds": {"ideal": 96, "lost": 0, "new": 0}, "valence_edge": {"over_the_mean_potential_at_the_oxygen_cores_eV": 121.92, "elements'_shares": {"O": 0.95}}, "conduction_edge": {"over_the_mean_potential_at_the_oxygen_cores_eV": 124.71, "elements'_shares": {"Ti": 0.94}}}, "changes": {"from": "perovskite SrTiO₃, stress-free", "1000 over the mean static permittivity": {"r²SCAN+rVV10": 2.6, "PBEsol": 0.1, "LDA": 2.5, "methods_agree_on_the_sign": "too close to tell"}, "the gap, in eV": {"r²SCAN+rVV10": 0.41, "PBEsol": 0.3, "LDA": 0.4, "HSE06": 0.45, "dielectric-dependent hybrid": 0.43, "methods_agree_on_the_sign": "yes"}}, "r²SCAN+rVV10_structure": {"cell_A": [[7.677, -0.036, 0.0], [-0.036, 7.677, 0.0], [0.0, 0.0, 15.303]], "fractional_positions": {"Sr": "0.0086 0.9946 0.0000; 0.0054 0.4914 0.0000; 0.5054 0.9914 0.0000; 0.5086 0.4946 0.0000", "Ca": "0.9797 0.0149 0.2510; 0.0282 0.9817 0.5000; 0.9797 0.0149 0.7490; 0.9851 0.5203 0.2510; 0.0183 0.4718 0.5000; 0.9851 0.5203 0.7490; 0.4851 0.0203 0.2510; 0.5183 0.9718 0.5000; 0.4851 0.0203 0.7490; 0.4797 0.5149 0.2510; 0.5282 0.4817 0.5000; 0.4797 0.5149 0.7490", "Ti": "0.2441 0.2523 0.1290; 0.2571 0.2460 0.3767; 0.2571 0.2460 0.6233; 0.2441 0.2523 0.8710; 0.2477 0.7559 0.1290; 0.2540 0.7429 0.3767; 0.2540 0.7429 0.6233; 0.2477 0.7559 0.8710; 0.7477 0.2559 0.1290; 0.7540 0.2429 0.3767; 0.7540 0.2429 0.6233; 0.7477 0.2559 0.8710; 0.7441 0.7523 0.1290; 0.7571 0.7460 0.3767; 0.7571 0.7460 0.6233; 0.7441 0.7523 0.8710", "O": "0.2712 0.2738 0.0000; 0.0006 0.2215 0.1150; 0.2785 0.9994 0.1150; 0.2221 0.2054 0.2529; 0.9982 0.2102 0.3964; 0.2898 0.0018 0.3964; 0.2792 0.3003 0.5000; 0.9982 0.2102 0.6036; 0.2898 0.0018 0.6036; 0.2221 0.2054 0.7471; 0.0006 0.2215 0.8850; 0.2785 0.9994 0.8850; 0.2262 0.7288 0.0000; 0.0008 0.7779 0.1452; 0.2221 0.4992 0.1452; 0.2946 0.7779 0.2529; 0.9989 0.7917 0.3563; 0.2083 0.5011 0.3563; 0.1997 0.7208 0.5000; 0.9989 0.7917 0.6437; 0.2083 0.5011 0.6437; 0.2946 0.7779 0.7471; 0.0008 0.7779 0.8548; 0.2221 0.4992 0.8548; 0.7262 0.2288 0.0000; 0.5008 0.2779 0.1452; 0.7221 0.9992 0.1452; 0.7946 0.2779 0.2529; 0.4989 0.2917 0.3563; 0.7083 0.0011 0.3563; 0.6997 0.2208 0.5000; 0.4989 0.2917 0.6437; 0.7083 0.0011 0.6437; 0.7946 0.2779 0.7471; 0.5008 0.2779 0.8548; 0.7221 0.9992 0.8548; 0.7712 0.7738 0.0000; 0.5006 0.7215 0.1150; 0.7785 0.4994 0.1150; 0.7221 0.7054 0.2529; 0.4982 0.7102 0.3964; 0.7898 0.5018 0.3964; 0.7792 0.8003 0.5000; 0.4982 0.7102 0.6036; 0.7898 0.5018 0.6036; 0.7221 0.7054 0.7471; 0.5006 0.7215 0.8850; 0.7785 0.4994 0.8850"}}, "notes_on_the_results": {"doubts": ["In PBEsol a vibration that carries a dipole is so soft that the static permittivity normal to the layers is uncertain by more than 20%.", "The functionals differ more than twofold on the static permittivity normal to the layers.", "In the LDA the cell is polar, so its permittivity may be a frozen ferroelectric's, and far from that at room temperature."]}, "run_times": ["a search with the learned potential PET-MAD, 3 runs (20 to 80 atoms): 93 to 401 s each on 16 vCPUs (AMD EPYC).", "PBEsol relaxation in VASP, 6 runs (80 atoms): 768 to 1,734 s each on 32 vCPUs (AMD EPYC, Intel Xeon).", "PBEsol forces on displaced atoms in VASP, 9 runs (80 atoms): 2,581 to 5,918 s each on 32 vCPUs (AMD EPYC, Intel Xeon).", "r²SCAN+rVV10 relaxation in VASP, 2 runs (80 atoms): 2,117 to 2,860 s each on 32 vCPUs (AMD EPYC, Intel Xeon).", "PBEsol permittivity and Born charges by perturbation theory in VASP, 2 runs (80 atoms): 4,850 to 9,428 s each on 32 vCPUs (AMD EPYC).", "r²SCAN+rVV10 forces on displaced atoms in VASP, 9 runs (80 atoms): 1,125 to 2,997 s each on 32 vCPUs (AMD EPYC, Intel Xeon).", "r²SCAN+rVV10 relaxation under constant forces in VASP, 2 runs (80 atoms): 3,340 to 4,372 s each on 32 vCPUs (AMD EPYC).", "r²SCAN+rVV10 levels on a fine mesh in VASP (80 atoms): 2,689 s on 32 vCPUs (AMD EPYC).", "PBEsol relaxation under constant forces in VASP, 2 runs (80 atoms): 1,399 to 1,444 s each on 32 vCPUs (AMD EPYC).", "PBEsol levels on a fine mesh in VASP, 2 runs (80 atoms): 2,265 to 2,485 s each on 32 vCPUs (AMD EPYC, Intel Xeon).", "LDA relaxation in VASP, 2 runs (80 atoms): 880 to 1,472 s each on 32 vCPUs (AMD EPYC).", "LDA forces on displaced atoms in VASP, 3 runs (80 atoms): 2,066 to 3,334 s each on 32 vCPUs (AMD EPYC).", "LDA permittivity and Born charges by perturbation theory in VASP (80 atoms): 10,415 s on 32 vCPUs (AMD EPYC).", "LDA relaxation under constant forces in VASP (80 atoms): 1,396 s on 32 vCPUs (AMD EPYC).", "LDA levels on a fine mesh in VASP (80 atoms): 2,067 s on 32 vCPUs (Intel Xeon).", "HSE06 single point in VASP, 3 runs (20 to 80 atoms): 371 to 4,411 s each on 32 vCPUs (AMD EPYC, Intel Xeon).", "dielectric-dependent hybrid single point in VASP (80 atoms): 6,421 s on 32 vCPUs (AMD EPYC).", "PBEsol relaxation in VASP, 4 runs (20 atoms): 103 to 316 s each on 16 vCPUs (AMD EPYC, Intel Xeon).", "PBEsol forces on displaced atoms in VASP, 4 runs (20 atoms): 582 to 1,289 s each on 16 vCPUs (AMD EPYC).", "r²SCAN+rVV10 relaxation in VASP, 3 runs (20 atoms): 293 to 1,237 s each on 16 vCPUs (AMD EPYC).", "PBEsol permittivity and Born charges by perturbation theory in VASP, 2 runs (20 atoms): 872 to 1,308 s each on 16 vCPUs (AMD EPYC).", "r²SCAN+rVV10 forces on displaced atoms in VASP, 6 runs (20 atoms): 498 to 1,066 s each on 16 vCPUs (AMD EPYC, Intel Xeon).", "LDA relaxation in VASP, 2 runs (20 atoms): 141 to 856 s each on 16 vCPUs (AMD EPYC).", "LDA forces on displaced atoms in VASP, 4 runs (20 atoms): 135 to 623 s each on 16 vCPUs (AMD EPYC).", "PBEsol levels on a fine mesh in VASP, 2 runs (20 atoms): 107 to 176 s each on 16 vCPUs (AMD EPYC, Intel Xeon)."]}